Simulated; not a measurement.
{"formula": "CsP2IO8", "space_group": "C2/m", "property": "Bader charges", "method": {"name": "r²SCAN, with Bader's analysis of the density", "program": "our DFT code", "known_error": "In our tests on over 100 crystals, our DFT code's and VASP's mean charges of an element differed by 0.01 e in the median, and by about 0.3 e at most, in perchlorates, where our DFT code's match a calculation with all the electrons."}, "notes": ["Sites are numbered by element in the order of the structure's list, and are given only where an element's atoms differ by 0.05 e or more.", "A Bader charge is not an oxidation state: in a salt it's usually smaller, and in an alloy it also counts how the atoms share the space.", "Our own script averages the atoms' charges, and gives any maximum of the density on a bond between two like atoms of a non-metal or metalloid to those atoms.", "The values leave out spin–orbit coupling.", "The remaining notes are on the crystal's structure and ground state.", "The gap in r²SCAN is typically 20 to 30% too narrow, by our tests.", "With spin–orbit coupling a gap in r²SCAN is usually too narrow, so it needn't be nearer the real one than the gap without."], "structure": {"cell": {"a": 8.324, "b": 5.35, "c": 8.983, "beta": 96.42}, "sites": [["Cs", "2a", 0, 0, 0], ["P", "4i", 0.3764, 0, 0.6886], ["I", "2c", 0, 0, 0.5], ["O", "4i", 0.2482, 0, 0.5469], ["O", "4i", 0.3151, 0, 0.8367], ["O", "8j", 0.0139, 0.2649, 0.33]], "relaxed_in": "r²SCAN", "starting_structure": "a calculated one from the Alexandria database"}, "values": {"mean_charges_e": {"Cs": 0.93, "P": 3.84, "I": 2.83, "O": -1.43}, "charges_of_unlike_sites_e": {"O1": -1.41, "O2": -1.53, "O3": -1.39}, "mean_basin_volumes_Å3": {"Cs": 36.9, "P": 3.0, "I": 12.6, "O": 16.6}}, "ground_state": {"method": "r²SCAN", "program": "our DFT code", "energy_above_hull_meV_per_atom": 29, "magnetic_order": "none"}, "notes_on_the_results": {"notes": ["The basins leave out 5% of the cell, where the density is under 0.001 electrons per bohr³."]}, "run_times": {"this_property": ["Our DFT code, r²SCAN single point with Bader charges (12 atoms, 243 k-points): 47 s on 4 vCPUs (Intel Xeon)."]}}